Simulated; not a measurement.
{"title": "A matched pair for the selective deposition of HfO₂: Hf(NMe₂)₄, with BuSH as the inhibitor, on W(110) and on hydroxylated SiC", "precursor": "Hf(NMe₂)₄ [tetrakis(dimethylamido)hafnium]", "inhibitor": "BuSH [butanethiol]", "co-reactant": "H₂O [water]", "series": ["Selective deposition: Hf(NMe₂)₄ [tetrakis(dimethylamido)hafnium], after BuSH [butanethiol], on two surfaces. The first is bare W(110), and the second is each member in turn"], "method": "Plane-wave PAW DFT, on periodic slabs. Learned potentials quenched any glass and proposed the poses and paths, and r²SCAN+rVV10 refined the lowest, so it gives the structures, bond lengths and charges. The other functionals' energies are single points on those structures, with hybrids only where the slab has a gap. A lower pose or path may exist, and only a few sorts of first reaction were searched. On a layer those were up to three sorts at what is left of the surface, and one attack on the inhibitor.", "known_errors": "Such calculations failed our test of whether they predict a measured selectivity. A kinetic rule, which we fixed beforehand, turned their energies into a call of growth on one surface, on the other, or with no selectivity. It was right for 22 of 50 published cases (44%), where always saying “no selectivity” is right for 25. Of the 25 selective cases it got 6 and had 3 backwards, and it called 9 of the other 25 selective. Where all the functionals agreed it was right for 19 of 38. On 24 further cases it got 11, as does that same guess. This tests the slabs, the energies and that rule together, and says nothing of any one energy's accuracy. The simpler comparisons of rates that are given here weren't tested themselves, and neither they nor the methods' agreement should be read as a forecast of whether or where a film grows. Each surface is one small, ideal patch, which is taken to stay as it is. A rate is that of the most reactive site that was found, however scarce, so a face with few such sites can seem as reactive as one with many. Steps, grain boundaries, dirt, later reactions, the precursor's decomposition in the gas and the growth of nuclei are left out, so a ratio of first steps' rates isn't a film's selectivity. This method's transition states missed our check against measurements: r²SCAN+rVV10 put 18 of 19, mostly of small molecules on silicon and metals, lower against the gas than experiments do, and was off by 0.38 eV on average (76% of their mean size, or 3.7 decades in a rate at 250 °C), and rev-vdW-DF2 by 0.30 eV (59%). A second check judged r²SCAN+rVV10's mean errors by pass marks that we fixed beforehand. Its measurements are mostly of small molecules, and its desorptions mostly of weakly bound ones, near 200 K. The 55 free-energy barriers to desorption from metals were 22% off, mostly too high, which passes, but is no better than guessing one value for all (rev-vdW-DF2 was 30% off, mostly too low, and misses). Without Au and Ag r²SCAN+rVV10's error is 32%, which would miss. The 31 on bare oxides and graphite were 18% off, which passes (rev-vdW-DF2 was 29% off, and misses). The 20 prefactors of desorption were 1.5 decades off, mostly too high, which only just passes, but is no better than guessing one value for all. The 16 free-energy barriers to a first reaction on metals were 26% off, mostly too low, which misses (rev-vdW-DF2 was 26% off, mostly too low, and misses). The 14 free-energy barriers to a layer's decomposition on metals were 51% off, mostly too high, which misses, and is no better than guessing one value for all (rev-vdW-DF2 was 50% off, and misses). The worst was four times too high, in a perfect layer that left its fragments no free site, and 3 more layers gave no value. The 10 chances that a precursor reacts at a collision were 4.2 decades off, too high in 8, which misses, and is no better than guessing one value for all (rev-vdW-DF2 was 4.0 decades off, too high in 8, and misses). About half of those references are our estimates from the dose that saturates a face, whereas the calculation is for its best site. The 12 chances that H₂ or CH₄ reacts at a collision with a metal were 1.6 decades off, too high in 12, which passes (rev-vdW-DF2 was 1.0 decades off, too high in 10, and passes). The 43 full layers' densities were 27% off, which misses. On metals the outcome was right for 42 of 43 molecules that react on heating, and 18 of 27 that leave whole, which misses. Another 5 of its slowest cases hadn't ended. No rate was checked for a precursor of Mo, Ru or Hf, on a native oxide, or for any precursor on a layer.", "definitions": "Energies are electronic ones, in eV, with no zero-point term. A binding energy, a top and a reaction energy count from the surface and the molecule apart, and are negative where they lie lower. A reaction's top is its highest saddle, or what stands in for one, and its products may lie higher still. Its barrier is that top above the whole molecule's bound state, as it's given. No barrier was searched between that state and the gas or a path's start, so the desorption barrier is taken as the binding's size. A reaction's values are those of the site where its path was followed, and its product may lie lower at another. A table of the fastest reaction's rates takes each method's own fastest at each temperature. But on a layer each reaction's way in from the gas was followed too, and gives the top where it's the harder step. A layer's loss counts from the intact layer, with any co-reactant apart. It's that of one of the better-held molecules, so a weaker one may go sooner, and the last ones later. A method that has no value for it is given r²SCAN+rVV10's in the fates. Those and the uptakes are a freshly dosed layer's, before any co-reactant. A star marks what is bound to the surface, and ·H a molecule or ligand that has taken up a hydrogen.", "rates": {"about": "Rates are by transition-state theory, from each named method's energies on r²SCAN+rVV10's structures, with a value for each temperature. The spread is the range of the methods' logarithms. rev-vdW-DF2 and optB88-vdW are close kin, so their agreement shows little. Gases are ideal, with their translation, rigid rotation, symmetry number and spin. Calculated vibrations are r²SCAN+rVV10's harmonic ones, of the whole molecule and of the surface's light atoms that it engages. A small imaginary one counts as real, and any under 50 cm⁻¹ is raised to that. Estimated vibrations come from a rule of ours, which turns a gas's rigid motions into soft vibrations and is fitted to calculated ones, so their prefactors are only typical ones. On 919 calculated states, most of them outside that fit, it misses the free energy's thermal part by 12% on average (about 13-fold in a rate at 280 °C), and by far more with bulky ligands, so it's shifted to match a like calculated state where there is one. For a bulky precursor that is bonded or reacting on an insulator's layer, that shift instead comes from fits of ours to how tightly its structure is held, made on about 4,000 calculated states. With each face left out in turn, they miss those states' thermal part by 5% on average (about threefold in a rate at 250 °C). They're less sure in the most crowded states, and at a top that is no saddle. On a conductor's layer the same fits are used, and are less sure, since they were made on insulators. They're corrected there by half of their mean miss on the clean face, for that precursor or else for others. Every site is taken to cover 0.2 nm², to match the calculated one, to ignore its neighbours and to trap each molecule that strikes it while it's empty. Desorption follows from that by detailed balance. “At once” marks a constant over kT/h, about 10¹³ s⁻¹, where this theory fails and no spread is given. A reaction's rate is how fast an unreacted site is converted for good, if that were its only reaction. A product can fall back until its by-product leaves, or until a further step uses it up, which is assumed to take a second. Only the time that a site spends unreacted is counted, so a rate can exceed that step's. A reaction with no barrier, whose product lies below the bound molecule, is taken straight from the gas, with no wait as that molecule, so its rate is an upper limit. A layer's group that leaves as a molecule counts as lost only once it's in the gas. An H atom that splits off an arriving molecule on a metal is assumed not to return. The rate includes the wait for a molecule, so it can't exceed the collisions, and methods that all reach that limit may still differ on the barrier. Tunnelling, other conformers and a weakly bound molecule's free gliding are left out, so the spread isn't the whole error. These are single steps on an ideal face, and not rates of growth.", "celsius": [150, 250, 350], "pressures_Pa": {"precursor": 10, "inhibitor": 100, "co-reactant": 100}}, "surfaces": {"W(110)": {"is": "bare W(110)", "work_function_eV": {"r²SCAN+rVV10": 4.99}}, "hydroxylated SiC": {"is": "4H-SiC(0001), with one OH on each top Si atom", "note": "The full, ordered layer is an idealised ending. It ends on a hexagonally stacked bilayer, which is one of this polytype's two sorts of terrace.", "slab's_band_edges_from_the_vacuum_eV": {"r²SCAN+rVV10": {"highest_filled": -5.78, "lowest_empty": -3.0}, "HSE06-D3(BJ)": {"highest_filled": -6.28, "lowest_empty": -2.91}}}}, "precursor_on_the_clean_surfaces": {"W(110)": {"cell": "1.13 nm², 64 atoms before the gas, 3×3 k-points and 510 eV", "whole_molecule": {"held_by": "3 bonds between its Hf and the face's W and 3 bonds between its N and the face's W", "shortest_distances_Å": {"its Hf to the face's W": 2.97, "its N to the face's W": 2.3}, "its_most_stretched_bond": "Hf–N, by 7%", "bader_charge_of_the_bound_molecule_e": -0.37, "binding_energy_eV": {"r²SCAN+rVV10": -4.02, "rev-vdW-DF2": -3.41, "optB88-vdW": -3.36, "spread": "0.66 eV (16%)"}, "vibrations": "calculated", "desorption": {"log10_prefactor_per_second_at_250_C": 23.8, "log10_rate_constant_per_second": {"r²SCAN+rVV10": [-23.7, -14.6, -8.5], "rev-vdW-DF2": [-16.6, -8.8, -3.6], "optB88-vdW": [-15.9, -8.3, -3.2], "spread": [7.8, 6.3, 5.3]}}}, "fastest_reaction_by_r²SCAN+rVV10_at_250_C": {"equation": "Hf(NMe₂)₄ → C₈H₂₃HfN₄* + H*, by C–H scission", "sort": "scission of one of its C–H bonds", "lengths_at_its_top_Å": {"C–H, parting": 1.48}, "bader_charge_of_the_gas's_atoms_at_its_end_e": -1.24, "reaction_energy_eV": {"r²SCAN+rVV10": -4.89, "rev-vdW-DF2": -4.13, "optB88-vdW": -3.96, "spread": "0.93 eV (19%)"}, "vibrations": "calculated", "log10_prefactor_per_second_at_250_C": 13.2}, "other_reactions": [{"equation": "Hf(NMe₂)₄ → Hf(NMe₂)₃* + NMe₂*", "doubts": ["Some of these results are doubtful; see the notes after them."], "r²SCAN+rVV10": {"reaction_energy_eV": -4.24}, "notes_on_the_results": {"doubts": ["At 250 °C its product mostly falls back.", "One of its bonds parts where no saddle was located, so its saddle is that of another stage."]}}]}, "hydroxylated SiC": {"cell": "0.98 nm², 132 atoms before the gas, 1×1 k-points and 540 eV", "whole_molecule": {"held_by": "3 hydrogen bonds between its N and the face's H", "shortest_distances_Å": {"its N to the face's H": 1.66}, "its_most_stretched_bond": "Hf–N, by 4%", "bader_charge_of_the_bound_molecule_e": 0.14, "binding_energy_eV": {"r²SCAN+rVV10": -0.9, "rev-vdW-DF2": -0.68, "optB88-vdW": -1.07, "HSE06-D3(BJ)": -0.85, "ωB97M-V": -0.92, "spread": "0.39 eV (43%)"}, "vibrations": "calculated", "desorption": {"log10_rate_constant_per_second": {"r²SCAN+rVV10": [12.4, "at once", "at once"], "rev-vdW-DF2": ["at once", "at once", "at once"], "optB88-vdW": [10.3, 12.6, "at once"], "HSE06-D3(BJ)": ["at once", "at once", "at once"], "ωB97M-V": [12.0, "at once", "at once"]}}}, "fastest_reaction_by_r²SCAN+rVV10_at_250_C": {"equation": "O–H* + Hf(NMe₂)₄ → O–Hf(NMe₂)₃* + HNMe₂, with further changes of bonds", "doubts": ["Some of these results are doubtful; see the notes after them."], "sort": "exchange of its NMe₂ with the face's O–H", "reaction_energy_with_the_by_product_in_the_gas_eV": {"r²SCAN+rVV10": -1.22, "rev-vdW-DF2": -1.03, "optB88-vdW": -1.32, "HSE06-D3(BJ)": -1.21, "ωB97M-V": -1.34, "spread": "0.31 eV (25%)"}, "the_same_with_the_product_settled_to_a_lower_form_which_the_rates_do_not_use_eV": {"r²SCAN+rVV10": -3.14, "rev-vdW-DF2": -2.78, "optB88-vdW": -3.11, "HSE06-D3(BJ)": -3.15, "ωB97M-V": -3.38, "spread": "0.60 eV (19%)"}, "vibrations": "calculated", "notes_on_the_results": {"doubts": ["No barrier was found on the path to its product, so its rate is an upper limit.", "A neighbouring proton served, and at the path's end its group hasn't got the reacting group's own in return.", "Bonds other than its own changed too, and the energies include that."]}}}}, "inhibitor_on_the_clean_surfaces": {"W(110)": {"cell": "1.13 nm², 64 atoms before the gas, 3×3 k-points and 510 eV", "whole_molecule": {"held_by": "2 bonds between its S and the face's W", "shortest_distances_Å": {"its S to the face's W": 2.42}, "bader_charge_of_the_bound_molecule_e": -0.22, "binding_energy_eV": {"r²SCAN+rVV10": -2.16, "rev-vdW-DF2": -1.87, "optB88-vdW": -1.83, "spread": "0.33 eV (15%)"}, "vibrations": "calculated", "desorption": {"log10_prefactor_per_second_at_250_C": 18.3, "log10_rate_constant_per_second": {"r²SCAN+rVV10": [-6.5, -1.8, 1.4], "rev-vdW-DF2": [-3.0, 1.1, 3.8], "optB88-vdW": [-2.5, 1.5, 4.2], "spread": [4.0, 3.3, 2.8]}}}, "fastest_reaction_by_r²SCAN+rVV10_at_250_C": {"equation": "BuSH → SBu* + H*, by S–H scission", "doubts": ["Some of these results are doubtful; see the notes after them."], "sort": "scission of its S–H bond", "bader_charge_of_the_gas's_atoms_at_its_end_e": -1.09, "reaction_energy_eV": {"r²SCAN+rVV10": -3.86, "rev-vdW-DF2": -3.41, "optB88-vdW": -3.32, "spread": "0.54 eV (14%)"}, "vibrations": "calculated", "notes_on_the_results": {"doubts": ["No barrier was found on the path to its product, so its rate is an upper limit."]}}, "other_reactions": [{"equation": "BuSH → C₄H₉* + S* + H*, in which further bonds part too", "doubts": ["Some of these results are doubtful; see the notes after them."], "r²SCAN+rVV10": {"reaction_energy_eV": -5.55}, "notes_on_the_results": {"doubts": ["Bonds other than its own changed too, and the energies include that.", "A path with a saddle 0.62 eV lower was passed over, for its poorer product or its other stages.", "Its reaction energy is that of a lower form of the product, to which no way was calculated."]}}]}, "hydroxylated SiC": {"cell": "0.98 nm², 132 atoms before the gas, 1×1 k-points and 540 eV", "whole_molecule": {"held_by": "1 hydrogen bond between its H and the face's O and 1 hydrogen bond between its S and the face's H", "shortest_distances_Å": {"its H to the face's O": 2.25, "its S to the face's H": 2.65}, "bader_charge_of_the_bound_molecule_e": 0.02, "binding_energy_eV": {"r²SCAN+rVV10": -0.53, "rev-vdW-DF2": -0.45, "optB88-vdW": -0.64, "HSE06-D3(BJ)": -0.54, "ωB97M-V": -0.57, "spread": "0.19 eV (36%)"}, "vibrations": "calculated", "desorption": {"log10_rate_constant_per_second": {"r²SCAN+rVV10": [12.1, "at once", "at once"], "rev-vdW-DF2": ["at once", "at once", "at once"], "optB88-vdW": [10.8, 12.1, 12.9], "HSE06-D3(BJ)": [12.0, 13.0, "at once"], "ωB97M-V": [11.7, 12.8, "at once"]}}}, "fastest_reaction_by_r²SCAN+rVV10_at_250_C": {"equation": "OH* + BuSH → SBu* + H₂O", "doubts": ["Some of these results are doubtful; see the notes after them."], "sort": "condensation of its S–H with the face's O–H group", "lengths_at_its_top_Å": {"S–H, parting": 3.22, "Si–O, parting": 2.55, "H–O, forming": 0.98, "Si–S, forming": 2.26}, "reaction_energy_with_the_by_product_in_the_gas_eV": {"r²SCAN+rVV10": 0.86, "rev-vdW-DF2": 0.81, "optB88-vdW": 0.78, "HSE06-D3(BJ)": 0.64, "ωB97M-V": 0.84, "spread": "0.22 eV (26%)"}, "desorption_barrier_of_the_by_product_eV": {"r²SCAN+rVV10": 0.35, "rev-vdW-DF2": 0.28, "optB88-vdW": 0.34, "HSE06-D3(BJ)": 0.3, "ωB97M-V": 0.31, "spread": "0.07 eV (20%)"}, "vibrations": "calculated", "log10_prefactor_per_second_at_250_C": 10.5, "notes_on_the_results": {"doubts": ["A stretch of its way has no located saddle, and a higher one may lie there.", "One of its bonds parts where no saddle was located, so its saddle is that of another stage."]}}}}, "inhibitor_layers": {"W(110)": {"form": "a layer of C₄H₉S from BuSH, held by S–W bonds (BuSH → C₄H₉S* + ½ H₂)", "molecules_in_the_cell": 9, "molecules_per_nm2": 6.1, "height_Å": 8.1, "bonds_to_the_face": {"S–W": {"for_each_molecule": 2.9, "mean_Å": 2.48}}, "share_of_the_face_hidden_from_above": 0.99, "widest_opening_from_above_Å": 0.4, "widest_opening_with_one_missing_Å": 3.0, "energy_of_adding_the_first_eV": {"r²SCAN+rVV10": -2.84, "rev-vdW-DF2": -2.58, "optB88-vdW": -2.56, "spread": "0.28 eV (10%)"}, "loss_by_heat": {"equation": "C₄H₉S* → C₄H₉* + S*", "doubts": ["Some of these results are doubtful; see the notes after them."], "vibrations": "calculated and estimated", "notes_on_the_results": {"doubts": ["By r²SCAN+rVV10 at 250 °C its product mostly falls back, so its rate of crossing is an upper limit on its decomposing by this path.", "In C₄H₉S* → C₄H₉* + S* nothing was followed to the gas. Its products were reached by no joined path, and may still lie far above their lowest places. So the molecule may decompose nearly as fast as it crosses that top.", "Its reaction energy is that of a lower form of the product, to which no way was calculated.", "The layer is crowded, in that its weakest molecule gains 0.6 eV less than a lone one in r²SCAN+rVV10. Any one molecule's loss can relieve that, so a fast loss may only thin the layer."]}}, "loss_by_H₂O": {"equation": "C₄H₉S* + H₂O → BuSH + OH*", "doubts": ["Some of these results are doubtful; see the notes after them."], "note": "In r²SCAN+rVV10 its top is crossed far faster than this, and the rate is set by the escape of what leaves.", "vibrations": "calculated", "notes_on_the_results": {"doubts": ["This is of H₂O's binding. The face has rearranged under the bound molecule, in that 1 of its W–S bonds parted. The binding includes that, and no barrier to it was searched for.", "The layer is crowded, in that its weakest molecule gains 0.6 eV less than a lone one in r²SCAN+rVV10. Any one molecule's loss can relieve that, so a fast loss may only thin the layer."]}}}, "hydroxylated SiC": {"no_layer": "No layer was built, since by r²SCAN+rVV10 the whole molecule leaves within a second even at 100 °C, and no reaction that was found would leave a lasting product within an hour at 1 kPa and up to 400 °C."}}, "precursor_on_a_full_layer": {"W(110)": {"note": "These take the layer as given, though r²SCAN+rVV10 doesn't show it to stay at 150 or 250 or 350 °C.", "cell": "1.48 nm², with 210 atoms in the slab and its layer, 2×2 k-points and a cutoff of 510 eV", "whole_molecule": {"held_by": "no bond or hydrogen bond, going by distances", "shortest_distances_Å": {"its H to an inhibitor's H": 2.23}, "height_of_its_Hf_above_the_undisturbed_layer's_highest_heavy_atom_Å": 4.3, "bader_charge_of_the_bound_molecule_e": 0.01, "binding_energy_eV": {"r²SCAN+rVV10": -0.49, "rev-vdW-DF2": -0.42, "optB88-vdW": -0.67, "spread": "0.25 eV (51%)"}, "vibrations": "estimated", "desorption": {"log10_rate_constant_per_second": {"r²SCAN+rVV10": ["at once", "at once", "at once"], "rev-vdW-DF2": ["at once", "at once", "at once"], "optB88-vdW": [12.4, "at once", "at once"]}}}}}, "precursor_on_a_layer_with_one_molecule_missing": {"W(110)": {"note": "These take the layer as given, though r²SCAN+rVV10 doesn't show it to stay at 150 or 250 or 350 °C.", "cell": "1.48 nm², with 196 atoms in the slab and its layer, 2×2 k-points and a cutoff of 510 eV", "whole_molecule": {"held_by": "no bond or hydrogen bond, going by distances", "shortest_distances_Å": {"its N to an inhibitor's H": 2.6}, "height_of_its_Hf_above_the_undisturbed_layer's_highest_heavy_atom_Å": 3.1, "bader_charge_of_the_bound_molecule_e": 0.01, "binding_energy_eV": {"r²SCAN+rVV10": -0.66, "rev-vdW-DF2": -0.57, "optB88-vdW": -0.87, "spread": "0.30 eV (45%)"}, "vibrations": "estimated", "desorption": {"log10_rate_constant_per_second": {"r²SCAN+rVV10": [12.6, "at once", "at once"], "rev-vdW-DF2": ["at once", "at once", "at once"], "optB88-vdW": [10.1, 11.8, 13.0]}}}, "fastest_reaction_by_r²SCAN+rVV10_at_250_C": {"equation": "Hf(NMe₂)₄ → C₈H₂₃HfN₄* + H*, by C–H scission", "doubts": ["Its way in between the inhibitors wasn't followed all the way from the gas, and may have a higher point.", "Some of these results are doubtful; see the notes after them."], "sort": "scission of one of its C–H bonds", "lengths_at_its_top_Å": {"C–H, parting": 1.94}, "reaction_energy_eV": {"r²SCAN+rVV10": 0.34, "rev-vdW-DF2": 0.52, "optB88-vdW": 0.22, "spread": "0.30 eV (88%)"}, "vibrations": "estimated", "log10_prefactor_per_second_at_250_C": 8.5, "notes_on_the_results": {"doubts": ["Its saddle wasn't followed down to the reactants and the products.", "Its product has a HfC₈H₂₃N₄ with no bond to the face or the layer. Whether that would stay wasn't calculated.", "The search met a form of the layer that lies 0.20 eV below the one that it was given, and its energies count from that."]}}, "notes_on_the_results": {"doubts": ["The search met a form of the layer that lies 0.20 eV below the one that it was given, and its energies count from that."]}}}, "comparison": {"about": "These are calculated steps on ideal slabs, and no forecast of whether or where a film grows, even where the methods agree. A rule that we built on such steps called 22 of 50 published cases of selective deposition rightly (44%), where always saying “no selectivity” gets 25. What follows comes from the same states as the rates above. The precursor's uptake is how often an empty site gains it for at least a second. Where the bound molecule stays that long, every collision is assumed to count, less any that a calculated saddle before that state turns back. Otherwise it's the collisions times the chance of its likeliest reaction that leaves its central atom there. It has a range where a product can fall back or carry that atom off, or where the whole molecule, if it ignored its neighbours, would fill most sites but leaves within a second, as the further step that uses that state up takes a second or no time. Where r²SCAN+rVV10 has a by-product leave within that second, its calculated exit is the further step, and gives no range. By our own criterion the inhibitor stays where a lone molecule takes the layer's form within 100 s at 100 Pa, and then can't return to the gas within a second. A form that loses an H to a metal, or an acidic one to a bare metallic nitride's N or a metal's adsorbed O (whose hop to the metal is assumed), stays instead unless it's over 0.2 eV uphill in free energy, with that H adsorbed or gone as H₂ at 0.1 Pa, and always where we lack the H's energy. The layer is then taken to be complete, unless heat removes one of its molecules, or takes one over the top of a scission on a metal (other than a β hydrogen's), within a second, which may only thin it, and the precursor then has no rate. Nor has it where a form that wouldn't last crosses such a top, or loses one of two fragments other than H, sooner than it returns to the gas. Otherwise, where no form stays the surface is taken to be clean, though a few molecules may still break there, and where only another form does, whose layer wasn't calculated, the precursor has no rate. A layer is full by our own cut-off on what a further molecule gains, and a missing molecule's site is as it was before the inhibitor came. Further bonds, cross-links and reactions of a molecule's leftover ligands are left out, and only a few sorts of loss were searched. A form that has given off a by-product is assumed not to return, though on a hydroxylated oxide it might, by taking a neighbouring OH's proton.", "the_inhibitor's_fate": {"W(110)": {"r²SCAN+rVV10": ["thins or decomposes", "thins or decomposes", "thins or decomposes"], "rev-vdW-DF2": ["thins or decomposes", "thins or decomposes", "thins or decomposes"], "optB88-vdW": ["thins or decomposes", "thins or decomposes", "thins or decomposes"]}, "hydroxylated SiC": {"r²SCAN+rVV10": ["reacts too slowly to stay", "reacts too slowly to stay", "reacts too slowly to stay"], "rev-vdW-DF2": ["reacts too slowly to stay", "reacts too slowly to stay", "reacts too slowly to stay"], "optB88-vdW": ["reacts too slowly to stay", "reacts too slowly to stay", "reacts too slowly to stay"], "HSE06-D3(BJ)": ["reacts too slowly to stay", "reacts too slowly to stay", "reacts too slowly to stay"], "ωB97M-V": ["reacts too slowly to stay", "reacts too slowly to stay", "reacts too slowly to stay"]}}, "log10_of_the_precursor's_uptake_on_W(110)_over_that_on_hydroxylated SiC": {"without the inhibitor": {"r²SCAN+rVV10": [0.0, 0.4, 2.0], "rev-vdW-DF2": [1.1, 3.1, 4.4], "optB88-vdW": [0.0, 0.0, 1.0], "spread": [1.1, 3.1, 3.4]}}, "at_250_C": {"without the inhibitor": "By r²SCAN+rVV10, on W(110) the precursor binds by 4.0 eV and stays, and is assumed to be taken up at every collision, which is an upper limit, as any barrier on its way in is left out. On hydroxylated SiC the precursor is taken up by reacting (O–H* + Hf(NMe₂)₄ → O–Hf(NMe₂)₃* + HNMe₂, with further changes of bonds), at about 10^4 s⁻¹. On hydroxylated SiC DFT didn't search for a barrier on the way to that path's start, so the rate may be too high. Its calculated uptake is within tenfold on the two by r²SCAN+rVV10 and optB88-vdW, but at least tenfold faster on W(110) by rev-vdW-DF2. It's over 1 s⁻¹ on both by all 3 methods."}}, "run_times": {"about": "Measured hours of all the calculations that this pair draws on, most of which other records share. A card is a GPU.", "programs": ["dft", "dft", "PET-MAD-S 1.6.0", "dft-python", "simple-dftd3 1.7"], "r²SCAN+rVV10": {"core_hours": 1632.19}, "rev-vdW-DF2": {"core_hours": 228.84}, "optB88-vdW": {"core_hours": 246.82}, "HSE06-D3(BJ)": {"core_hours": 12.31, "card_hours": 0.01}, "ωB97M-V": {"core_hours": 47.61, "card_hours": 0.01}, "searches, and other runs": {"core_hours": 579.31, "card_hours": 0.19}}}